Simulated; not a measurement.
{"formula": "La2MgCrO6", "space_group": "C2/m", "property": "refractive index and optical absorption", "method": {"name": "r²SCAN+U by independent particles, moved to HSE06's gap, without excitons, local fields, phonons or spin–orbit coupling", "program": "dft", "known_error": "We have no test on magnets, and in our tests on 54 other crystals with direct gaps over 1.2 eV, it missed the refractive index measured below the gap by 3% on average."}, "notes": ["The onsets share the error of HSE06's gap. In our tests on 44 magnetic insulators of 3d metals, HSE06 missed the measured gap, mostly an edge of absorption, by 0.7 eV on average, and was usually too wide.", "The remaining notes are on the crystal's structure and ground state.", "r²SCAN+U can choose the wrong magnetic order, or give one to a crystal that really has none."], "caution": "Some of these results are doubtful; see the notes after them.", "structure": {"cell": {"a": 9.568, "b": 5.434, "c": 5.515, "beta": 124.71}, "sites": [["La", "4i", 0.2502, 0, 0.7461], ["Mg", "2a", 0, 0, 0], ["Cr", "2d", 0, 0.5, 0.5], ["O", "4i", 0.2559, 0, 0.1812], ["O", "8j", 0.0397, 0.2575, 0.301]], "relaxed_in": "r²SCAN+U (U = 1 eV on Cr)", "starting_structure": "a calculated one from the Alexandria database"}, "values": {"refractive_index_at_long_wavelengths": 2.17, "electronic_permittivity": 4.69, "refractive_index_at_589_nm": 2.24, "refractive_index_at_589_nm_by_polarisation": {"nearly perpendicular to the bc plane": 2.1, "along b": 2.29, "at 10° from c": 2.32}, "birefringence_at_long_wavelengths": 0.171, "birefringence_at_589_nm": 0.221, "abbe_number": null, "onset_of_direct_absorption_at_1_per_μm_eV": 2.62, "onset_above_band_gap_eV": 0.27, "onset_of_direct_absorption_at_10_per_μm_eV": 3.65, "direct_absorption_at_589_nm_per_μm": 0, "efficiency_of_an_ideal_solar_cell_0.5_μm_thick_by_direct_absorption_percent": 8.1}, "ground_state": {"method": "r²SCAN+U", "program": "dft", "energy_above_hull_meV_per_atom": 0, "magnetic_order": "antiferromagnetic"}, "notes_on_the_results": {"notes": ["Every transition is moved up by 1.61 eV, which makes the least direct gap 2.36 eV, as in HSE06. That is also its band gap.", "The transition across r²SCAN+U's least direct gap is forbidden or nearly so: its Kane energy 2|p|²/m is under 0.01 eV. No transition at that point up to 3.0 eV higher has a mean Kane energy of 1 eV.", "Some polarisation reaches 1 per μm at 2.55 eV, and at 3.95 eV all of them do, a spread of 1.40 eV. The first polarisation lies at 3° from c and the last at 46° from a, 76° apart. In between, the strongest absorption falls back to 1.9 per μm, at 3.05 eV.", "Up to 9 eV, the mean ε₂, smoothed, has peaks of 1.2 at 4.3 eV, 4.0 at 6.5 eV and 5.6 at 8.0 eV.", "The mean index rises by 0.0951 from 656 to 486 nm, for an Abbe number of 13.1, which doesn't count, since the crystal absorbs at or near those wavelengths.", "Sunlight (AM1.5G) offers 8.1 mA/cm² above the band gap of 2.35 eV, of which a film 500 nm thick on a mirror, with no reflection at its front, absorbs 4.3. With only the radiative loss of a perfect absorber with that gap, a film's efficiency would be 8.1%. That is as uncertain as the absorption near the edge.", "The shift exceeds the gap that it corrects, so the strength of the absorption near the edge is uncertain. Where that absorption is strong, the index is uncertain too, even at long wavelengths. In a magnet one shift for all transitions is crude, and those within an ion's own shell, which colour many such crystals, are missing. r²SCAN+U misplaces the f levels of La, so the transitions from or to them are unreliable.", "The remaining notes are on the crystal's structure and ground state.", "In our tests on oxides of tetravalent or pentavalent Cr, so narrow a gap in r²SCAN with a U was typically a quarter of HSE06's. So it may be several times too narrow, though the only one that we could set against measurement was too wide."]}, "run_times": {"this_property": ["HSE06 single point with band energies (20 atoms, 32 k-points, bands at 1 k-point, spin-polarised): 68 s on 16 vCPUs (AMD EPYC).", "r²SCAN+U single point with independent-particle optics, 2 runs (20 atoms, 192 k-points, spin-polarised): 54 s (1 k-point for the optics, 84 empty bands) and 25 min (112 empty bands) on 16 vCPUs (AMD EPYC).", "Together these used 7.1 vCPU-hours."]}}